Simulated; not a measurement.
{"formula": "HfTi2Ni2Pd2As4", "space_group": "Pm", "property": "plasma frequency and Fermi velocity", "method": {"name": "r²SCAN", "program": "The DFT code and BoltzTraP2 26.3.1", "known_error": "In our tests on 28 metals, its plasma frequencies missed the measured ones by 13% in the median and were mostly too high, most of all in the magnets Fe and FeSn, at 1.7 and 2.6 times the measured."}, "notes": ["BoltzTraP2 interpolated the bands from 819 irreducible k-points. The sums over the Fermi surface are at 300 K, without spin–orbit coupling. The plasma frequency is Drude's, unscreened. All electrons are taken to have one mean free path λ, which isn't calculated. Correlations that make electrons heavier are left out."], "caution": "Some of these results are doubtful; see the notes after them.", "values": {"plasma_frequency_eV": 0.92, "rms_fermi_velocity_1e5_m_per_s": 1.91, "resistivity_times_mean_free_path_1e-16_ohm_m2": 116, "lowest_plasma_frequency_eV": 0.69, "highest_plasma_frequency_eV": 1.11, "resistivity_times_mean_free_path_along_best_axis_1e-16_ohm_m2": 75.6, "resistivity_times_mean_free_path_along_worst_axis_1e-16_ohm_m2": 187}, "structure": {"cell": {"a": 6.409, "b": 3.765, "c": 7.303, "beta": 90.23}, "sites": [["Hf", "1a", 0, 0, 0], ["Ti", "1a", 0.4931, 0, 0.8696], ["Ti", "1b", 0.925, 0.5, 0.3863], ["Ni", "1a", 0.0821, 0, 0.6361], ["Ni", "1b", 0.8431, 0.5, 0.747], ["Pd", "1a", 0.6028, 0, 0.2645], ["Pd", "1b", 0.3047, 0.5, 0.1275], ["As", "1a", 0.2018, 0, 0.3377], ["As", "1a", 0.7062, 0, 0.5857], ["As", "1b", 0.2252, 0.5, 0.781], ["As", "1b", 0.7078, 0.5, 0.0527]], "relaxed_in": "r²SCAN", "starting_structure": "a calculated one from the Open Quantum Materials Database"}, "ground_state": {"method": "r²SCAN", "program": "dft", "energy_above_hull_meV_per_atom": 16, "magnetic_order": "none"}, "notes_on_the_results": {"notes": ["The plasma frequency is 1.11 eV along b, 0.91 at 6° from [10−1] and 0.69 at 2° from [101], with a root mean square of 0.92. On their own k-mesh, these sums have 0.14 states per eV and atom at the Fermi level.", "The resistivity times λ is 75.6 × 10⁻¹⁶ Ω m² along b, 138 along [10−1] and 187 at 7° from [101], with a harmonic mean of 116.", "In this method it has few carriers, whose number rests on a slight overlap of the bands, so these figures are only rough."]}, "run_times": {"this_property": ["r²SCAN single point with band energies, 5 runs (11 atoms, 252 k-points): from 21 s (bands at 124 k-points) to 45 s (bands at 819 k-points) on 16 vCPUs (AMD EPYC), summing to 2.9 min.", "BoltzTraP2, band interpolation and Boltzmann transport, 3 runs (11 atoms, 4 bands): from 3 s (124 irreducible k-points) to 5 s (819 irreducible k-points) on 4 vCPUs (AMD EPYC), summing to 12 s.", "Together these used 47 vCPU-minutes."]}}